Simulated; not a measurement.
{"formula": "C9H8ClN9O6", "space_group": "P-1", "property": "electric field gradients and quadrupole couplings", "method": {"name": "r²SCAN+rVV10", "program": "dft", "known_error": "In our tests on 74 crystals, 83 quadrupole couplings of various elements lay typically 10% from the measured ones, and within 25% four times in five, though small ones can be far off."}, "notes": ["The gradients are for atoms at rest. Vzz is the tensor's principal value of largest size. A coupling is the size of eQVzz/h, for the isotope's tabulated quadrupole moment Q (Stone, IAEA, INDC(NDS)-0833, 2021). A site's number counts its element's sites in the structure's order.", "Our tests had no ²H, and no ¹⁴N in a molecule. Where water or a CH₃, NH₃ or NH₄ group turns, a measured coupling is an average, and can be far smaller."], "caution": "Some of these results are doubtful; see the notes after them.", "structure": {"cell": {"a": 7.589, "b": 9.259, "c": 10.13, "alpha": 79.21, "beta": 79.77, "gamma": 88.58}, "sites": [["C", "2i", 0.0489, 0.1573, 0.2156], ["C", "2i", 0.0427, 0.4096, 0.2728], ["C", "2i", 0.0741, 0.5592, 0.2373], ["C", "2i", 0.1006, 0.3115, 0.1845], ["C", "2i", 0.1775, 0.613, 0.1113], ["C", "2i", 0.2077, 0.3745, 0.0604], ["C", "2i", 0.2514, 0.5223, 0.0219], ["C", "2i", 0.3418, 0.0414, 0.6711], ["C", "2i", 0.4005, 0.845, 0.3809], ["H", "2i", 0.0227, 0.631, 0.3076], ["H", "2i", 0.0805, 0.0983, 0.7208], ["H", "2i", 0.1433, 0.0753, 0.1835], ["H", "2i", 0.3356, 0.5649, 0.924], ["H", "2i", 0.306, 0.7548, 0.406], ["H", "2i", 0.3352, 0.3483, 0.5269], ["H", "2i", 0.3784, 0.3788, 0.6724], ["H", "2i", 0.4682, 0.83, 0.6833], ["O", "2i", 0.0214, 0.2446, 0.4769], ["O", "2i", 0.1551, 0.568, 0.5321], ["O", "2i", 0.1708, 0.1895, 0.9427], ["O", "2i", 0.1646, 0.8447, 0.1629], ["O", "2i", 0.2943, 0.8197, 0.9601], ["O", "2i", 0.4272, 0.3035, 0.8988], ["N", "2i", 0.0383, 0.644, 0.5842], ["N", "2i", 0.1134, 0.873, 0.7258], ["N", "2i", 0.165, 0.0147, 0.6996], ["N", "2i", 0.2147, 0.7705, 0.0745], ["N", "2i", 0.2741, 0.2811, 0.9605], ["N", "2i", 0.3189, 0.3054, 0.6296], ["N", "2i", 0.3628, 0.9842, 0.3655], ["N", "2i", 0.4179, 0.1762, 0.6407], ["N", "2i", 0.4743, 0.9452, 0.6667], ["Cl", "2i", 0.4927, 0.3872, 0.3089]], "relaxed_in": "r²SCAN+rVV10", "starting_structure": "a measured one from the Crystallography Open Database"}, "values": {"sites": {"C1": {"Vzz_1e21_V_per_m2": 1.9, "asymmetry": 0.82}, "C2": {"Vzz_1e21_V_per_m2": -2.53, "asymmetry": 0.86}, "C3": {"Vzz_1e21_V_per_m2": 3.85, "asymmetry": 0.33}, "C4": {"Vzz_1e21_V_per_m2": 2.9, "asymmetry": 0.16}, "C5": {"Vzz_1e21_V_per_m2": -2.68, "asymmetry": 0.73}, "C6": {"Vzz_1e21_V_per_m2": -2.57, "asymmetry": 0.87}, "C7": {"Vzz_1e21_V_per_m2": 3.94, "asymmetry": 0.42}, "C8": {"Vzz_1e21_V_per_m2": 0.48, "asymmetry": 0.66}, "C9": {"Vzz_1e21_V_per_m2": -2.78, "asymmetry": 0.15}, "H1": {"Vzz_1e21_V_per_m2": 2.78, "asymmetry": 0.06, "isotope": "2H", "quadrupole_coupling_size_MHz": 0.192, "highest_NQR_line_MHz": 0.147}, "H2": {"Vzz_1e21_V_per_m2": 3.22, "asymmetry": 0.21, "isotope": "2H", "quadrupole_coupling_size_MHz": 0.222, "highest_NQR_line_MHz": 0.178}, "H3": {"Vzz_1e21_V_per_m2": 2.65, "asymmetry": 0.13, "isotope": "2H", "quadrupole_coupling_size_MHz": 0.183, "highest_NQR_line_MHz": 0.143}, "H4": {"Vzz_1e21_V_per_m2": 2.47, "asymmetry": 0.04, "isotope": "2H", "quadrupole_coupling_size_MHz": 0.171, "highest_NQR_line_MHz": 0.13}, "H5": {"Vzz_1e21_V_per_m2": 2.79, "asymmetry": 0.09, "isotope": "2H", "quadrupole_coupling_size_MHz": 0.193, "highest_NQR_line_MHz": 0.149}, "H6": {"Vzz_1e21_V_per_m2": 3.0, "asymmetry": 0.19, "isotope": "2H", "quadrupole_coupling_size_MHz": 0.207, "highest_NQR_line_MHz": 0.165}, "H7": {"Vzz_1e21_V_per_m2": 3.15, "asymmetry": 0.17, "isotope": "2H", "quadrupole_coupling_size_MHz": 0.218, "highest_NQR_line_MHz": 0.173}, "H8": {"Vzz_1e21_V_per_m2": 2.28, "asymmetry": 0.19, "isotope": "2H", "quadrupole_coupling_size_MHz": 0.158, "highest_NQR_line_MHz": 0.126}, "O1": {"Vzz_1e21_V_per_m2": -22.1, "asymmetry": 0.63, "isotope": "17O", "quadrupole_coupling_size_MHz": 13.7, "highest_NQR_line_MHz": 3.85}, "O2": {"Vzz_1e21_V_per_m2": -21.9, "asymmetry": 0.66, "isotope": "17O", "quadrupole_coupling_size_MHz": 13.6, "highest_NQR_line_MHz": 3.8}, "O3": {"Vzz_1e21_V_per_m2": -22.2, "asymmetry": 0.65, "isotope": "17O", "quadrupole_coupling_size_MHz": 13.7, "highest_NQR_line_MHz": 3.85}, "O4": {"Vzz_1e21_V_per_m2": -21.5, "asymmetry": 0.76, "isotope": "17O", "quadrupole_coupling_size_MHz": 13.3, "highest_NQR_line_MHz": 3.66}, "O5": {"Vzz_1e21_V_per_m2": -22.8, "asymmetry": 0.58, "isotope": "17O", "quadrupole_coupling_size_MHz": 14.1, "highest_NQR_line_MHz": 4.0}, "O6": {"Vzz_1e21_V_per_m2": -22.5, "asymmetry": 0.58, "isotope": "17O", "quadrupole_coupling_size_MHz": 13.9, "highest_NQR_line_MHz": 3.95}, "N1": {"Vzz_1e21_V_per_m2": -1.91, "asymmetry": 0.3, "isotope": "14N", "quadrupole_coupling_size_MHz": 0.943, "highest_NQR_line_MHz": 0.778}, "N2": {"Vzz_1e21_V_per_m2": -11.4, "asymmetry": 0.3, "isotope": "14N", "quadrupole_coupling_size_MHz": 5.62, "highest_NQR_line_MHz": 4.64}, "N3": {"Vzz_1e21_V_per_m2": -10.1, "asymmetry": 0.43, "isotope": "14N", "quadrupole_coupling_size_MHz": 4.98, "highest_NQR_line_MHz": 4.27}, "N4": {"Vzz_1e21_V_per_m2": -2.08, "asymmetry": 0.28, "isotope": "14N", "quadrupole_coupling_size_MHz": 1.03, "highest_NQR_line_MHz": 0.843}, "N5": {"Vzz_1e21_V_per_m2": -1.98, "asymmetry": 0.33, "isotope": "14N", "quadrupole_coupling_size_MHz": 0.979, "highest_NQR_line_MHz": 0.815}, "N6": {"Vzz_1e21_V_per_m2": 12.2, "asymmetry": 0.96, "isotope": "14N", "quadrupole_coupling_size_MHz": 6.02, "highest_NQR_line_MHz": 5.96}, "N7": {"Vzz_1e21_V_per_m2": -9.08, "asymmetry": 0.81, "isotope": "14N", "quadrupole_coupling_size_MHz": 4.49, "highest_NQR_line_MHz": 4.27}, "N8": {"Vzz_1e21_V_per_m2": -7.75, "asymmetry": 0.37, "isotope": "14N", "quadrupole_coupling_size_MHz": 3.83, "highest_NQR_line_MHz": 3.22}, "N9": {"Vzz_1e21_V_per_m2": 6.66, "asymmetry": 1.0, "isotope": "14N", "quadrupole_coupling_size_MHz": 3.29, "highest_NQR_line_MHz": 3.29}, "Cl": {"Vzz_1e21_V_per_m2": -2.9, "asymmetry": 0.96, "Vzz_axis": "at 81° to the line to its nearest atom, an H", "isotope": "35Cl", "quadrupole_coupling_size_MHz": 5.72, "highest_NQR_line_MHz": 3.27}}}, "ground_state": {"method": "r²SCAN+rVV10", "program": "dft", "energy_above_hull_meV_per_atom": 557, "magnetic_order": "none"}, "notes_on_the_results": {"notes": ["By Löwdin's projections, Cl's p orbital along the axis of Vzz holds 1.96 electrons, and the two across it 1.87 each on average. These counts move charge from anions to cations, so they compare only between sites with like neighbours, and to about 0.03 electron. In our tests an imbalance of under 0.2 electron followed the gradient poorly.", "Where the asymmetry is near 1, Vzz's sign and axis say little.", "The remaining notes are on the crystal's structure and ground state.", "In our tests on crystals of molecules, so narrow a gap in r²SCAN+rVV10 was typically 25 to 40% narrower than HSE06's, which may itself be too narrow."]}, "run_times": {"this_property": ["r²SCAN+rVV10 single point with electric field gradients (66 atoms, 60 k-points): 51 s on 16 vCPUs (Intel Xeon).", "r²SCAN+rVV10 single point (66 atoms, 60 k-points): 1.7 min on 16 vCPUs (Intel Xeon).", "Together these used 41 vCPU-minutes."]}}